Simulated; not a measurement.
{"fragment": "O2", "formula": "O2", "covered_by": "CH2CHCH2*, 2 in the cell, or 1.8 a nm²", "face": "Ir(211)", "about": "Part of a network of reactions for the thermal atomic layer deposition of Ir on itself. The slab was cut from the crystal at rev-vdW-DF2's lattice (a = 3.859 Å), and is 8.5 Å thick, with its lowest 50% of atoms held. It has (111) terraces three atoms wide, between (100) steps. In rev-vdW-DF2's tests of this slab with Cl, CO and an adatom, a finer k-mesh than the energies' moved an energy of adsorption by up to 0.008 eV (0.4%), a wider cell (where the site was the same) by 0.009 eV (0.5%), and more held layers by 0.02 eV (1.2%), where the percentages are of those energies' mean size.", "method": "Plane-wave PAW DFT in our DFT code. rev-vdW-DF2 made the structures and vibrations, from starts that learned potentials proposed, and r²SCAN+rVV10, optB88-vdW and RPBE are single points on those structures. optB88-vdW is close kin to rev-vdW-DF2, so their agreement shows little. RPBE has no dispersion, so it binds large fragments too weakly, to the slab and to each other. A star marks what is adsorbed. Energies are electronic, with no zero-point energy unless they say so. PET-MAD ran with D3 dispersion. The slab is Ir72, with its lowest 36 atoms held, in a cell of 1.09 nm² by 25 Å, with a dipole correction. Its k-mesh is 2×2 shifted for structures and 3×3 shifted for energies, which are extrapolated from a Gaussian smearing of 0.2 eV. Each energy had a search for lower electronic states. rev-vdW-DF2's also tested for a magnet, and the other methods have spin only where it found one. In a bond or a structure the slab's atoms are marked (s) and the layer's (l), and z is from the slab's highest atom under the layer alone. Atoms count as bonded within 1.22 times the sum of their covalent radii plus 0.1 Å, and hollows of different stacking aren't told apart. Wavenumbers are with the slab held still, so by the reduced mass the stretch of a bond to one of its atoms is too low, by up to about half where that atom is much the lighter. The layer is held still too, so the stretch of a heavy atom's bond to one of its light atoms can be several times too low. The layer's copies are spectators, and whatever the equation names is added to them. Every structure has that same count, which stay whole on the slab but are arranged anew, and its energy is taken against the layer alone, as its own search arranged it, which needn't be the lowest way. What is added can squeeze the spectators into the rest of a small cell, which can cost more than on a wide face at this coverage. Only a metal atom that is added, bare or in a complex, may bond to spectators, and not if one of its ligands is their like. Any other bond to one counts as another species, and so as another step. Whether such a layer would form, or last at a process's temperature, isn't tested here.", "the_layer_alone_in_rev-vdW-DF2": {"copies_by_their_bonds": {"C to 1 Ir (×2); C to 2 Ir": 2}}, "known_errors": ["Against 9 binding energies of H, O and small molecules on Ru, Rh and Ir, derived from measurements, the mean absolute error was 0.33 eV (29% of the mean size) in rev-vdW-DF2, 0.49 (43%) in r²SCAN+rVV10, 0.33 (29%) in optB88-vdW and 0.29 (25%) in RPBE. In rev-vdW-DF2, all of them were too strong. RPBE's error is mostly that of NH₃ and two alkanes, which it binds too weakly or not at all. In rev-vdW-DF2, 7 differences between them of over 0.2 eV (0.61 on average) were 25% off, and 100% had the right sign. So rev-vdW-DF2 missed our pass mark (0.2 eV and 25%, with differences under 50% off and 85% right in sign). Trends between faces are barely tested. No measured case had a halogen, a precursor or a large ligand, or was on Mo or a compound.", "That check is of clean faces. Among spectators only two values were checked, water's binding among O on Ru and CO's barrier to burning among O on Rh (with 0.44 of a layer, against the measured 0.5), and the mean absolute error was 0.18 eV (20% of the mean size) in rev-vdW-DF2, 0.33 (37%) in r²SCAN+rVV10, 0.18 (21%) in optB88-vdW and 0.27 (30%) in RPBE. These are too few for a pass.", "A lower arrangement may exist. A fragment that is no step's reactant has seldom had such a start.", "Of 161 random states and tops on covered faces, a search twice as long from another seed found one lower by over 0.1 eV for 29 (18%), by 1.12 eV at most, and only a higher one for 25. It found one for 1 of the 2 that had none.", "In 14 random cases with no spin in the narrower cells, VASP's r²SCAN+rVV10 gave the saddles' heights over their two ends within 0.008 eV of this program's on average (1.0% of their mean size), and 0.04 eV at worst."], "search": "The learned potential PET-MAD relaxed 56 starts, and then 32 changes to the lowest. The starts brought the free molecule down onto the layer or into a hole in it, or took its poses from the clean face, so a lower form may lie behind a barrier. Some were set aside, as it broke up (5 starts); it bonded to a spectator (4 starts). Another learned potential relaxed the lowest again. DFT relaxed 5 of the proposed structures.", "reaction": "O2(g) → O2*", "its_energy_eV": {"covered": {"rev-vdW-DF2": -2.6, "r²SCAN+rVV10": -2.54, "optB88-vdW": -2.64, "RPBE": -1.92, "range": "0.72 eV, 30% of their mean size (0.10 eV without RPBE)", "signs": "agree"}}, "in_rev-vdW-DF2": {"bonded": "O to 1 Ir (×2)", "bonds_to_the_slab_Å": {"O1–Ir(s)": [1.94], "O2–Ir(s)": [1.94]}, "own_bonds_Å": {"O1–O2": 1.44}, "bader_charge_e": -0.77, "bader_charges_e": {"O1": -0.39, "O2": -0.39}, "work_function_eV": {"the_layer_alone": 4.35, "with_it": 4.78}, "wavenumbers_cm-1": "87 260 276 432 560 604", "to_the_nearest_spectators_Å": ["O2–H(l) 2.45", "O1–H(l) 2.55"], "structure_Å": "O1 0.00 0.00 1.78; O2 -1.13 0.90 1.78; Ir(s) 0.18 -0.77 0.01; Ir(s) -1.91 0.92 0.01; H(l) -3.08 2.15 2.55; H(l) 1.97 -1.47 2.49"}, "notes": ["So that value says nothing of the layer's effect, and isn't given."], "run_times": ["a search for a fragment's layers with the learned potential PET-MAD (136 atoms): 4,141 s on 16 vCPUs (AMD EPYC).", "anneals by molecular dynamics, and relaxations with a learned potential, and not DFT (88 atoms): 62 s on one shared H100.", "relaxations with a learned potential, and not DFT, 2 runs (88 to 90 atoms): 2 s each on one shared H100.", "rev-vdW-DF2 relaxation of a slab in our DFT code, 9 runs (88 to 90 atoms): 135 to 404 s each on 16 vCPUs (AMD EPYC, Intel Xeon).", "rev-vdW-DF2 single point on a slab in our DFT code, with a search for lower electronic states, 4 runs (88 to 90 atoms): 65 to 674 s each on 16 vCPUs (AMD EPYC, Intel Xeon).", "a search for a fragment's poses with the learned potential PET-MAD (74 atoms): 210 s on 16 vCPUs (AMD EPYC).", "a search for a fragment's poses among spectators with the learned potential PET-MAD (90 atoms): 401 s on 16 vCPUs (AMD EPYC).", "r²SCAN+rVV10 single point on a slab in our DFT code, with a search for lower electronic states, 2 runs (88 to 90 atoms): 243 to 733 s each on 16 vCPUs (AMD EPYC, Intel Xeon).", "optB88-vdW single point on a slab in our DFT code, with a search for lower electronic states, 2 runs (88 to 90 atoms): 65 to 123 s each on 16 vCPUs (AMD EPYC, Intel Xeon).", "RPBE single point on a slab in our DFT code, with a search for lower electronic states, 2 runs (88 to 90 atoms): 38 to 40 s each on 16 vCPUs (AMD EPYC).", "rev-vdW-DF2 force constants of an adsorbate by finite differences in our DFT code (90 atoms): 219 s on 16 vCPUs (AMD EPYC)."]}